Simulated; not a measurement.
{"property": "formation energy and charge levels of a defect in a 2D semiconductor or insulator", "host": "monolayer HfS₂ (1T)", "formula": "HfS2", "defect": "Ni on a site of Hf", "symbol": "Ni_Hf", "series": ["Atoms on a site of Hf, in monolayer HfS₂, with what is put in changing", "Monolayers with Ni on the site of a cation, with the host changing"], "method": "Plane-wave PAW DFT in our DFT code, on a free-standing monolayer that repeats only in its plane, with no symmetry and no vibrations. r²SCAN+rVV10 made 80 rough relaxations in a cell of 36 sites at one k-point, from different sites, remade bonds, random moves and net spins, and from the lowest neutral shapes among 120 relaxations in the learned potential PET-MAD and in another. r²SCAN+rVV10 relaxed the lowest few at each charge in the main cell of 108 sites at Γ, and HSE06, which has no dispersion here, relaxed the lowest few of those, and each charge's shape at the next. r²SCAN+rVV10 also tried HSE06's lowest. rev-vdW-DF2 relaxed only r²SCAN+rVV10's lowest, or failing that HSE06's. Each of these three functionals has its own lattice, which is held. Forces were brought under 0.025 eV/Å. The charges from −2 to +2 were tried. The screened hybrid is a single point on HSE06's structure. It is r²SCAN with a share of exact exchange that follows the sheet's calculated screening, from 10% at short range to 100% at long range. Spin–orbit coupling is only in the values that name it, which are single points with any moment along the normal. Each listed charge's lowest state in the main cell was tested by our DFT code's search for lower electronic states. A charged cell is corrected to a lone defect by our own form of the dielectric-slab correction (after Komsa and others, Phys. Rev. X 4, 031044), with r²SCAN+rVV10's static polarisabilities and the far atoms' potentials. The large cell has 192 sites.", "lab_check_and_known_error": "This kind missed its lab check for levels, sites and ionisation energies, and passed it for the type of doping. The levels were measured by tunnelling in Mo and W dichalcogenides on substrates, while these sheets are free, and are themselves uncertain by 0.1 to 0.35 eV. With spin–orbit shifts added, HSE06's one-electron levels missed 21 measured depths by 0.30 eV on average (14% of the gap, against a mark of 10%), mostly by being shallower, and ordered 87% of clearly different pairs rightly. Its charge transition levels missed 12 by 0.29 eV (15%), the screened hybrid's by 0.27 (14%), and both ordered only 55% rightly. HSE06 had the measured type of doping in 24 of 26 cases, and the site, shape or spin in 10 of 14, some of them measured on thicker crystals, and two hosts' ionisation energies missed by 3% on average. Before doubtful measurements were set aside those were 25 of 29, 10 of 15 and, for three hosts, 6%. No formation energy was checked against a measurement. In r²SCAN+rVV10, and mostly in Mo and W dichalcogenides, a cell about twice as large moved formation energies and levels by 0.02 eV on average (under 1% of the mean energy or gap), though a shallow carrier's can move by 0.2. In that functional VASP repeated 49 formation energies to 0.02 eV on average (0.7% of their mean size), and 99 levels to under 0.01 eV (0.3% of the gap). In 59 cases from across this kind, a search with three times the starts found an HSE06 state that was over 0.1 eV lower (4% of a typical gap) at 10 of 195 charges, by up to 0.85 eV, though at none in a Mo or W dichalcogenide.", "definitions": "A defect counts as named while its guests stay near their sites and no other atom leaves its own by most of a bond. Other defects of the same atoms, such as swaps, weren't searched in full. Charge transition levels are thermodynamic, between the lowest shapes and spins found at each charge, and include the weakly screened energy of charging a sheet in vacuum. Of the band gaps, only the screened hybrid's and G₀W₀'s have that energy too, so a level just beyond another method's edge (a negative depth) can be inside a free sheet's gap. The screened hybrid's depths can be a few tenths of an eV too large, as its gap is mostly wider than G₀W₀'s and lacks spin–orbit coupling. A substrate or a dielectric would narrow the gap, and make donors and acceptors shallower. A carrier spreads over the cell if its mean weight on the outer half of the atoms is over 60% of that on all. A charge that is only such a carrier isn't counted, and a method that doesn't hold a charge has no value for its levels. A defect that is positive at mid-gap acts as a donor, and one that is negative as an acceptor, while a neutral one may still be a deep trap. There two charges are given where a level lies within 0.1 eV, and a neutral defect's spread carrier counts as given up. The screening length is 2π times the in-plane polarisability. One-electron levels are Kohn–Sham eigenvalues above that method's valence band, aligned by the far atoms with no charge correction. They're among the ten bands on either side of the last filled one, less those that spread over the cell. Without spin or spin–orbit coupling each holds two electrons. HSE06's solid reservoirs have r²SCAN+rVV10's cells, which are scaled to its own minimum unless they hold layers, chains or molecules. In a limit that is rich in one of the host's elements, the monolayer sets the other's, and no further compound is considered. A method in which the monolayer is unstable against its elements has no such limits. Heights count from the bent sheet, and nearest atoms are in Å from the defect's middle, with z along the normal. Moments are Hirshfeld's. A small v is a vacancy.", "notes": ["The functionals differ over magnetic metals, and HSE06 suits them least, so formation energies from metallic Ni are less sure, though the levels don't rest on that. In HSE06, r²SCAN+rVV10 and rev-vdW-DF2 that metal has 0.9, 0.7 and 0.6 μB, and a cohesion of 3.4, 4.8 and 4.9 eV an atom.", "Ni_Hf(0) is counted, in r²SCAN+rVV10 and the runs that start from it, with a net spin of 0 μB and another shape. There: One Ni lies on a site of Hf, with 6 S at 2.34 Å and 4 Hf at 3.59 Å.", "Ni_Hf(0) has another spin within 0.05 eV in HSE06, so its spin is undecided.", "In the screened hybrid the charge +2 is stable over less than 0.15 eV, which is within the method's error."], "host_values": {"lattice_constants_Å": {"HSE06": [3.649], "r²SCAN+rVV10": [3.633], "rev-vdW-DF2": [3.629]}, "bonds_in_HSE06_Å": {"Hf–S": [2.55]}, "band_gap_eV": {"HSE06": 2.18, "screened hybrid": 3.05, "r²SCAN+rVV10": 1.63, "rev-vdW-DF2": 1.22, "r²SCAN+rVV10 with spin–orbit coupling": 1.56, "G₀W₀ from r²SCAN, on HSE06's structure": 3.04}, "valence_band_from_the_vacuum_eV": {"HSE06": -7.06, "screened hybrid": -7.5, "r²SCAN+rVV10": -6.71, "rev-vdW-DF2": -6.52, "r²SCAN+rVV10 with spin–orbit coupling": -6.64}, "static_screening_length_in_r²SCAN+rVV10_Å": 101.8, "carriers_trapped_by_the_perfect_sheet": {"about": "In the same cells and methods, the sheet with no defect was searched for a pair of holes or of electrons that traps itself, from joined atoms and broken bonds, and in HSE06 for a single carrier, from a few distortions. A positive depth means that they are lower trapped than in the band, and a negative one that the state is metastable. No barrier to trapping was calculated, and none of this was checked against a measurement.", "states": [{"carriers": "two holes", "structure_in_HSE06": "Of the host's atoms, these have drawn together: S–S from 3.65 to 2.09 Å. Of the host's atoms, these have drawn apart: Hf–S from 2.55 to 3.66 Å (×2). The sheet bends by 0.2 Å across the cell.", "transition": "(+2/0)", "above_the_valence_band_eV": {"HSE06": -0.27, "screened hybrid": 0.06, "r²SCAN+rVV10": -0.7}}]}, "formation_energy_eV_per_formula_unit": {"HSE06": -5.32, "r²SCAN+rVV10": -5.21, "rev-vdW-DF2": -4.72}}, "formation_energy_when_neutral_eV": {"caution": "Some of these results are doubtful; see the notes after them.", "from fcc Ni and hcp Hf": {"HSE06": 5.76, "r²SCAN+rVV10": 5.67, "rev-vdW-DF2": 5.2, "r²SCAN+rVV10 in the large cell": 5.67}, "on the two limits": "They are lower bounds, since a guest's own compounds with the host's elements may form first, which can raise them by several eV.", "Hf-rich, with Ni from fcc Ni": {"HSE06": 5.76, "r²SCAN+rVV10": 5.67, "rev-vdW-DF2": 5.2}, "S-rich, with Ni from fcc Ni": {"HSE06": 0.44, "r²SCAN+rVV10": 0.46, "rev-vdW-DF2": 0.48}, "notes_on_the_results": {"caution": ["At the charge 0, r²SCAN+rVV10 has another shape or spin than HSE06, and rev-vdW-DF2 starts from that."]}}, "charge_with_the_Fermi_level_at_mid_gap": {"HSE06": "-1", "screened hybrid": "-1", "r²SCAN+rVV10": "0 or -1", "rev-vdW-DF2": "0"}, "charges_stable_within_the_gap": {"HSE06": [1, 0, -1, -2], "screened hybrid": [2, 1, 0, -1, -2]}, "charge_transition_levels": [{"transition": "(+2/+1)", "caution": "Some of these results are doubtful; see the notes after them.", "from_the_vacuum_eV": {"HSE06": -7.38, "screened hybrid": -7.31, "r²SCAN+rVV10": -7.05, "rev-vdW-DF2": -6.88, "r²SCAN+rVV10 with spin–orbit coupling": -7.05, "r²SCAN+rVV10 in the large cell": -7.08}, "above_the_valence_band_eV": {"HSE06": -0.33, "screened hybrid": 0.19, "r²SCAN+rVV10": -0.34, "rev-vdW-DF2": -0.36, "r²SCAN+rVV10 with spin–orbit coupling": -0.41, "r²SCAN+rVV10 in the large cell": -0.37}, "below_the_conduction_band_eV": {"HSE06": 2.51, "screened hybrid": 2.87, "r²SCAN+rVV10": 1.97, "rev-vdW-DF2": 1.58, "r²SCAN+rVV10 with spin–orbit coupling": 1.97, "r²SCAN+rVV10 in the large cell": 1.99}, "notes_on_the_results": {"caution": ["In HSE06 and the screened hybrid the perfect sheet's own level for trapped holes is deeper than this one or within 0.2 eV of it, so in this step the defect holds them little better, if at all. At the charge +2 the carrier is lower when spread over the cell in r²SCAN+rVV10, where a higher state that holds it is counted. At the charge +1 the carrier is lower when spread over the cell in r²SCAN+rVV10, where a higher state that holds it is counted."]}}, {"transition": "(+1/0)", "caution": "Some of these results are doubtful; see the notes after them.", "from_the_vacuum_eV": {"HSE06": -6.81, "screened hybrid": -6.82, "r²SCAN+rVV10": -7.28, "rev-vdW-DF2": -7.3, "r²SCAN+rVV10 with spin–orbit coupling": -7.28, "r²SCAN+rVV10 in the large cell": -7.31}, "above_the_valence_band_eV": {"HSE06": 0.24, "screened hybrid": 0.67, "r²SCAN+rVV10": -0.57, "rev-vdW-DF2": -0.78, "r²SCAN+rVV10 with spin–orbit coupling": -0.63, "r²SCAN+rVV10 in the large cell": -0.61}, "below_the_conduction_band_eV": {"HSE06": 1.94, "screened hybrid": 2.38, "r²SCAN+rVV10": 2.19, "rev-vdW-DF2": 2.0, "r²SCAN+rVV10 with spin–orbit coupling": 2.2, "r²SCAN+rVV10 in the large cell": 2.23}, "notes_on_the_results": {"caution": ["At the charge 0, r²SCAN+rVV10 has another shape or spin than HSE06, and rev-vdW-DF2 starts from that. At the charge +1 the carrier is lower when spread over the cell in r²SCAN+rVV10, where a higher state that holds it is counted."]}}, {"transition": "(0/-1)", "caution": "Some of these results are doubtful; see the notes after them.", "from_the_vacuum_eV": {"HSE06": -6.23, "screened hybrid": -6.44, "r²SCAN+rVV10": -5.93, "rev-vdW-DF2": -5.75, "r²SCAN+rVV10 with spin–orbit coupling": -5.92, "r²SCAN+rVV10 in the large cell": -5.91}, "above_the_valence_band_eV": {"HSE06": 0.83, "screened hybrid": 1.06, "r²SCAN+rVV10": 0.78, "rev-vdW-DF2": 0.77, "r²SCAN+rVV10 with spin–orbit coupling": 0.72, "r²SCAN+rVV10 in the large cell": 0.8}, "below_the_conduction_band_eV": {"HSE06": 1.36, "screened hybrid": 2.0, "r²SCAN+rVV10": 0.84, "rev-vdW-DF2": 0.45, "r²SCAN+rVV10 with spin–orbit coupling": 0.84, "r²SCAN+rVV10 in the large cell": 0.83}, "notes_on_the_results": {"caution": ["At the charge 0, r²SCAN+rVV10 has another shape or spin than HSE06, and rev-vdW-DF2 starts from that."]}}, {"transition": "(-1/-2)", "from_the_vacuum_eV": {"HSE06": -5.81, "screened hybrid": -5.78, "r²SCAN+rVV10": -5.46, "rev-vdW-DF2": -5.18, "r²SCAN+rVV10 with spin–orbit coupling": -5.46, "r²SCAN+rVV10 in the large cell": -5.45}, "above_the_valence_band_eV": {"HSE06": 1.25, "screened hybrid": 1.72, "r²SCAN+rVV10": 1.25, "rev-vdW-DF2": 1.34, "r²SCAN+rVV10 with spin–orbit coupling": 1.19, "r²SCAN+rVV10 in the large cell": 1.26}, "below_the_conduction_band_eV": {"HSE06": 0.93, "screened hybrid": 1.34, "r²SCAN+rVV10": 0.38, "rev-vdW-DF2": -0.12, "r²SCAN+rVV10 with spin–orbit coupling": 0.38, "r²SCAN+rVV10 in the large cell": 0.37}}], "agreement_of_the_methods": "HSE06, r²SCAN+rVV10 and rev-vdW-DF2 agree on the sign of the formation energy from the elements, and span 0.56 eV, or 10% of the largest. HSE06, screened hybrid, r²SCAN+rVV10 and rev-vdW-DF2 disagree on its charge at mid-gap, though a level lies close to there. From the vacuum, the 4 functionals' (+2/+1) levels span 0.50 eV, or 23% of HSE06's gap. From the vacuum, the 4 functionals' (+1/0) levels span 0.49 eV, or 22% of HSE06's gap. From the vacuum, the 4 functionals' (0/-1) levels span 0.69 eV, or 32% of HSE06's gap. From the vacuum, the 4 functionals' (-1/-2) levels span 0.63 eV, or 29% of HSE06's gap.", "states": [{"charge": 2, "method": "HSE06", "net_spin_μB": 0, "structure": "One Ni lies on a site of Hf, with 6 S at 2.26 (×2), 2.28 (×2), 2.30 and 2.36 Å. Of the host's atoms, these have drawn together: S–S from 3.65 to 2.02 Å. Of the host's atoms, these have drawn apart: Hf–S from 2.55 to 3.63 Å and Hf–S from 2.55 to 3.64 Å.", "Bader_charges_e": ["Ni +0.74"], "one_electron_levels_in_the_gap_eV": {"HSE06": ["1.53: empty, 62% on S, 27% on Ni, 12% on Hf", "1.60: empty, 54% on S, 33% on Ni, 14% on Hf"], "r²SCAN+rVV10 with spin–orbit coupling": ["0.79 (×2): empty", "0.83 (×2): empty"]}, "charge_correction_eV": 1.87, "nearest_atoms": ["Ni 0.00 0.00 0.09", "S 1.01 1.17 -1.55", "S -1.01 1.17 -1.55", "S 0.00 -1.90 -1.20", "S -1.68 -0.88 1.36", "S 1.68 -0.88 1.36", "S 0.00 1.96 1.40", "Hf 1.82 -3.12 0.12", "Hf -1.82 -3.12 0.12", "Hf -1.77 3.30 0.14", "Hf 1.77 3.31 0.14", "Hf -3.85 -0.13 0.30", "Hf 3.85 -0.13 0.31"], "next_states_found": [{"higher_by_eV": {"HSE06": 0.11}, "net_spin_μB": 0, "structure": "One Ni lies 0.10 Å along the normal and 0.17 Å sideways from a site of Hf, with 5 S at 2.20, 2.23 (×2) and 2.28 (×2) Å and 1 Hf at 3.57 Å. From it, that site's other neighbours are 1 S at 3.60 Å. Around a taken site of Hf, S–S has closed from 3.65 to 3.16 Å and S–S has closed from 3.65 to 3.18 Å. Of the host's atoms, these have drawn together: S–S from 3.65 to 2.09 Å. Of the host's atoms, these have drawn apart: Hf–S from 2.55 to 3.61 Å. The sheet bends by 0.2 Å across the cell."}]}, {"charge": 1, "method": "HSE06", "net_spin_μB": 1, "structure": "One Ni lies 0.08 Å along the normal and 0.26 Å sideways from a site of Hf, with 5 S at 2.31 (×4) and 2.41 Å and 3 Hf at 3.38 (×2) and 3.59 Å. From it, that site's other neighbours are 1 S at 3.70 Å. Around a taken site of Hf, S–S has closed from 3.65 to 3.18 Å. Of the host's atoms, these have drawn together: S–S from 3.65 to 2.09 Å. Of the host's atoms, these have drawn apart: Hf–S from 2.55 to 3.61 Å.", "largest_moments_μB": ["Ni 1.02", "S 0.12", "S -0.06", "S -0.05"], "Bader_charges_e": ["Ni +0.83"], "one_electron_levels_in_the_gap_eV": {"HSE06": ["1.33: up, empty, 63% on S, 24% on Ni, 13% on Hf"], "r²SCAN+rVV10 with spin–orbit coupling": ["0.89: empty", "1.06: empty", "1.40: empty"]}, "charge_correction_eV": 0.49, "nearest_atoms": ["Ni 0.00 0.00 0.11", "S 1.60 -1.25 1.18", "S -1.57 -1.14 1.36", "S 1.61 0.76 -1.35", "S -1.67 0.77 -1.30", "S 0.03 1.92 1.56", "Hf 1.77 2.88 0.07", "Hf -1.77 2.89 0.12", "S -0.24 -3.23 -1.68", "Hf 3.57 -0.26 -0.09", "Hf -3.58 -0.22 0.03", "Hf -1.82 -3.36 0.30", "Hf 1.89 -3.50 0.02"], "next_states_found": [{"higher_by_eV": {"HSE06": 0.21}, "net_spin_μB": 1, "structure": "One Ni lies 0.41 Å sideways from a site of Hf, with 6 S at 2.24 (×2), 2.27 (×2), 2.65 and 2.67 Å and 3 Hf at 3.30 and 3.44 (×2) Å. Of the host's atoms, these have drawn together: S–S from 3.56 to 2.13 Å. The sheet bends by 0.3 Å across the cell."}, {"higher_by_eV": {"HSE06": 0.21}, "net_spin_μB": 1, "structure": "One Ni lies 0.05 Å along the normal and 0.13 Å sideways from a site of Hf, with 6 S at 2.28 (×2), 2.30 (×2), 2.54 and 2.74 Å and 2 Hf at 3.46 Å. Of the host's atoms, these have drawn together: S–S from 3.65 to 2.02 Å. Of the host's atoms, these have drawn apart: Hf–S from 2.55 to 3.59 Å (×2). The sheet bends by 0.2 Å across the cell."}]}, {"charge": 0, "method": "HSE06", "net_spin_μB": 2, "structure": "One Ni lies 0.50 Å sideways from a site of Hf, with 6 S at 2.33 (×2), 2.42 (×2), 2.61 and 2.63 Å and 3 Hf at 3.14 and 3.34 (×2) Å. Of the host's atoms, these have drawn together: S–S from 3.56 to 2.16 Å. The sheet bends by 0.2 Å across the cell.", "largest_moments_μB": ["Ni 1.49", "S 0.07", "S 0.07", "S 0.07", "S 0.07"], "Bader_charges_e": ["Ni +0.88"], "one_electron_levels_in_the_gap_eV": {"HSE06": [], "r²SCAN+rVV10 with spin–orbit coupling": ["0.93 (×4): empty"]}, "nearest_atoms": ["Ni 0.00 0.00 -0.01", "S -0.52 2.20 0.86", "S -1.66 1.54 -0.86", "S 1.69 -0.70 1.44", "S -0.24 -1.82 -1.45", "S -1.97 -0.70 1.58", "S 1.58 1.35 -1.58", "Hf 1.57 -2.72 0.00", "Hf 3.32 0.39 -0.12", "Hf -2.01 -2.68 0.11", "Hf -3.86 0.38 0.40", "Hf 1.59 3.53 -0.40"], "next_states_found": [{"higher_by_eV": {"HSE06": 0.04}, "net_spin_μB": 0, "structure": "One Ni lies on a site of Hf, with 6 S at 2.32 Å."}, {"higher_by_eV": {"HSE06": 0.13}, "net_spin_μB": 2, "structure": "One Ni lies 0.12 Å along the normal and 0.35 Å sideways from a site of Hf, with 5 S at 2.35, 2.44 (×2), 2.47 and 2.49 Å and 4 Hf at 3.28 (×2) and 3.55 (×2) Å. From it, that site's other neighbours are 1 S at 3.73 Å. Of the host's atoms, these have drawn together: S–S from 3.65 to 2.09 Å. Of the host's atoms, these have drawn apart: Hf–S from 2.55 to 3.58 Å. The sheet bends by 0.2 Å across the cell."}]}, {"charge": -1, "method": "HSE06", "net_spin_μB": 1, "structure": "One Ni lies on a site of Hf, with 6 S at 2.34 (×4) and 2.65 (×2) Å and 6 Hf at 3.54 (×2) and 3.58 (×4) Å. The sheet bends by 0.2 Å across the cell.", "largest_moments_μB": ["Ni 1.07", "S 0.08", "S 0.08", "S -0.06", "S -0.06", "S -0.06", "S -0.06"], "Bader_charges_e": ["Ni +0.88"], "one_electron_levels_in_the_gap_eV": {"HSE06": ["1.37: up, empty, 65% on S, 23% on Ni, 12% on Hf"], "r²SCAN+rVV10 with spin–orbit coupling": ["0.12: filled", "0.92: empty", "1.51: empty", "1.55: empty"]}, "charge_correction_eV": 0.48, "nearest_atoms": ["Ni 0.00 0.00 0.00", "S 1.71 0.92 -1.30", "S -0.06 1.95 1.30", "S -1.71 -0.92 1.30", "S 0.06 -1.95 -1.31", "S 1.83 -1.06 1.58", "S -1.84 1.06 -1.59", "Hf -1.77 -3.06 0.00", "Hf 1.77 3.06 0.00", "Hf -1.82 3.08 -0.18", "Hf 1.82 -3.08 0.17", "Hf 3.58 -0.04 0.17", "Hf -3.58 0.04 -0.18"], "next_states_found": [{"higher_by_eV": {"HSE06": 0.61}, "net_spin_μB": 3, "structure": "One Ni lies on a site of Hf, with 6 S at 2.53 Å and 6 Hf at 3.53 Å."}]}, {"charge": -2, "method": "HSE06", "net_spin_μB": 2, "structure": "One Ni lies on a site of Hf, with 6 S at 2.53 Å and 6 Hf at 3.53 Å.", "largest_moments_μB": ["Ni 1.55", "S 0.06", "S 0.06", "S 0.06", "S 0.06", "S 0.06", "S 0.06"], "Bader_charges_e": ["Ni +0.95"], "one_electron_levels_in_the_gap_eV": {"HSE06": ["0.13 (×2): up, filled, 80% on S, 11% on Ni, 9% on Hf"], "r²SCAN+rVV10 with spin–orbit coupling": ["0.30 (×2): filled"]}, "charge_correction_eV": 1.93, "nearest_atoms": ["Ni 0.00 0.00 0.00", "S 1.81 1.04 -1.43", "S -1.81 -1.04 1.43", "S 1.81 -1.05 1.44", "S -1.81 1.04 -1.44", "S 0.00 2.09 1.44", "S 0.00 -2.09 -1.44", "Hf -1.76 3.06 0.00", "Hf -3.53 0.00 0.00", "Hf 1.77 -3.06 0.00", "Hf 3.53 0.00 0.00", "Hf 1.77 3.06 0.00", "Hf -1.76 -3.06 0.00"]}], "lowest_neutral_shapes_of_the_search": [{"method": "r²SCAN+rVV10, roughly, in the small cell", "above_the_lowest_eV": 0.0, "net_spin_μB": 0, "structure": "One Ni lies on a site of Hf, with 6 S at 2.34 Å."}, {"method": "r²SCAN+rVV10, roughly, in the small cell", "above_the_lowest_eV": 0.79, "net_spin_μB": 2, "structure": "One Ni lies on a site of Hf, with 6 S at 2.30 (×4), 2.57 and 2.61 Å."}, {"method": "r²SCAN+rVV10, roughly, in the small cell", "above_the_lowest_eV": 0.84, "net_spin_μB": 2, "structure": "One Ni lies 0.49 Å sideways from a site of Hf, with 6 S at 2.31 (×2), 2.37 (×2), 2.59 and 2.64 Å and 3 Hf at 3.10, 3.32 and 3.35 Å. Of the host's atoms, these have drawn together: S–S from 3.56 to 2.19 Å. The sheet bends by 0.2 Å across the cell."}, {"method": "r²SCAN+rVV10, roughly, in the small cell", "above_the_lowest_eV": 0.97, "net_spin_μB": 2, "structure": "One Ni lies 0.10 Å along the normal and 0.38 Å sideways from a site of Hf, with 5 S at 2.32, 2.41 and 2.45 (×3) Å and 4 Hf at 3.25, 3.27, 3.47 and 3.53 Å. From it, that site's other neighbours are 1 S at 3.76 Å. Of the host's atoms, these have drawn together: S–S from 3.63 to 2.10 Å. Of the host's atoms, these have drawn apart: Hf–S from 2.54 to 3.58 Å."}], "run_times": ["r²SCAN+rVV10 single point in our DFT code (36 atoms): 14 s on 4 vCPUs (AMD EPYC).", "r²SCAN+rVV10 rough relaxations of the search, up to eight in turn, in our DFT code, 18 runs (36 atoms): 40 to 1,106 s each on 4 vCPUs (AMD EPYC, Intel Xeon).", "relaxations with a learned potential, and not DFT (36 atoms): 8 s on one shared H100.", "relaxations with the learned potential PET-MAD, and not DFT (36 atoms): 47 s on 16 vCPUs (Intel Xeon).", "r²SCAN+rVV10 single point in our DFT code, 7 runs (108 atoms): 43 to 196 s each on 16 vCPUs (AMD EPYC, Intel Xeon).", "r²SCAN+rVV10 relaxation in our DFT code, 16 runs (108 atoms): 150 to 878 s each on 16 vCPUs (AMD EPYC, AMD EPYC 9755, Intel Xeon, Intel Xeon 6975P-C).", "HSE06 single point in our DFT code (108 atoms): 17 s on one H200.", "HSE06 relaxation in our DFT code, 19 runs (108 atoms): 110 to 3,346 s each on 16 vCPUs (AMD EPYC, AMD EPYC 9755, AMD EPYC 9R45, Intel Xeon, Intel Xeon 6975P-C).", "HSE06 search for a lower electronic state in our DFT code, 6 runs (108 atoms): 41 to 69 s each on one H100.", "r²SCAN+rVV10 search for a lower electronic state in our DFT code, 6 runs (108 atoms): 261 to 874 s each on 16 vCPUs (AMD EPYC, Intel Xeon).", "screened hybrid single point in our DFT code (108 atoms): 38 s on one H200.", "screened hybrid single point with a search for a lower electronic state in our DFT code, 5 runs (108 atoms): 53 to 111 s each on one H100.", "rev-vdW-DF2 single point in our DFT code (108 atoms): 30 s on 16 vCPUs (AMD EPYC).", "rev-vdW-DF2 relaxation with a search for a lower electronic state in our DFT code, 5 runs (108 atoms): 180 to 364 s each on 16 vCPUs (AMD EPYC, Intel Xeon).", "r²SCAN+rVV10 spin–orbit single point in our DFT code (108 atoms): 22 s on one H100.", "r²SCAN+rVV10 spin–orbit single point with a search for a lower electronic state in our DFT code, 5 runs (108 atoms): 21 to 35 s each on one H100.", "r²SCAN+rVV10 single point in our DFT code (192 atoms): 13 s on one H200.", "r²SCAN+rVV10 relaxation in our DFT code, 5 runs (192 atoms): 18 to 30 s each on one H100."]}